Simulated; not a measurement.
{"formula": "TlHoSiS4", "space_group": "P2_1/m", "property": "Bader charges", "method": {"name": "r²SCAN+rVV10, with Bader's analysis of the density", "program": "our DFT code", "known_error": "In our tests on ten compounds of lanthanides with 4f in the core, our DFT code's charge on the lanthanide was 0.03 to 0.08 e higher than VASP's, and no other element's differed by more."}, "notes": ["A Bader charge is not an oxidation state: in a salt it's usually smaller, and in an alloy it also counts how the atoms share the space.", "Our own script averages the atoms' charges, and gives any maximum of the density on a bond between two like atoms of a non-metal or metalloid to those atoms.", "The values leave out spin–orbit coupling.", "The remaining notes are on the crystal's structure and ground state.", "Ho is calculated as trivalent, with its 4f electrons held in the core, so their moment and levels are left out. Its PAW file is pslibrary's, regenerated with an added f projector that was set by agreement with VASP.", "The gap in r²SCAN+rVV10 is usually too narrow, but the 4f levels that are left out, above all Pr's and Tb's, can really lie inside a wide gap, and make the real one narrower still.", "With spin–orbit coupling a gap in r²SCAN+rVV10 is usually too narrow, so it needn't be nearer the real one than the gap without.", "The ground state's values with spin–orbit coupling are our DFT code's without it, plus the changes that VASP finds in r²SCAN, since our DFT code can't add it with our PAW files that hold 4f electrons in the core."], "caution": "The crystal's structure or ground state is in some doubt; see the notes after the results.", "values": {"mean_charges_e": {"Tl": 0.71, "Ho": 1.99, "Si": 2.71, "S": -1.35}, "mean_basin_volumes_Å3": {"Tl": 30.1, "Ho": 15.4, "Si": 5.3, "S": 29.0}}, "structure": {"cell": {"a": 6.304, "b": 6.49, "c": 8.577, "beta": 108.29}, "sites": [["Tl", "2e", 0.2427, 0.25, 0.4352], ["Ho", "2e", 0.2696, 0.25, 0.9475], ["Si", "2e", 0.7184, 0.25, 0.8239], ["S", "2e", 0.912, 0.25, 0.6649], ["S", "2e", 0.922, 0.25, 0.0727], ["S", "4f", 0.5056, 0.0033, 0.2124]], "relaxed_in": "r²SCAN+rVV10", "starting_structure": "a calculated one from the Alexandria database"}, "ground_state": {"method": "r²SCAN+rVV10", "program": "our DFT code", "energy_above_hull_meV_per_atom": 0, "magnetic_order_without_4f_moments": "none"}, "notes_on_the_results": {"notes": ["The remaining notes are on the crystal's structure and ground state.", "The ground state's band edges weren't searched for again with spin–orbit coupling, so its gap with that may be too wide."]}, "run_times": {"this_property": ["Our DFT code, r²SCAN+rVV10 single point with Bader charges (14 atoms, 120 k-points): 17 s on 16 vCPUs (Intel Xeon)."]}}